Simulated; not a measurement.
{"formula": "Ba3IrIn3", "space_group": "C2/m", "property": "plasma frequency and Fermi velocity", "method": {"name": "r²SCAN", "program": "The DFT code and BoltzTraP2 26.3.1", "known_error": "In our tests on 28 metals, its plasma frequencies missed the measured ones by 13% in the median and were mostly too high, most of all in the magnets Fe and FeSn, at 1.7 and 2.6 times the measured."}, "notes": ["BoltzTraP2 interpolated the bands from 2731 irreducible k-points. The sums over the Fermi surface are at 300 K, without spin–orbit coupling. The plasma frequency is Drude's, unscreened. All electrons are taken to have one mean free path λ, which isn't calculated. Correlations that make electrons heavier are left out."], "values": {"plasma_frequency_eV": 2.53, "rms_fermi_velocity_1e5_m_per_s": 3.82, "resistivity_times_mean_free_path_1e-16_ohm_m2": 31.0, "lowest_plasma_frequency_eV": 1.45, "highest_plasma_frequency_eV": 3.67, "resistivity_times_mean_free_path_along_best_axis_1e-16_ohm_m2": 15.5, "resistivity_times_mean_free_path_along_worst_axis_1e-16_ohm_m2": 83.0}, "structure": {"cell": {"a": 13.361, "b": 4.362, "c": 17.381, "beta": 107.43}, "sites": [["Ba", "4i", 0.0214, 0, 0.3946], ["Ba", "4i", 0.1175, 0, 0.9187], ["Ba", "4i", 0.2436, 0, 0.251], ["Ir", "4i", 0.3003, 0, 0.622], ["In", "4i", 0.3076, 0, 0.4606], ["In", "4i", 0.401, 0, 0.9204], ["In", "4i", 0.4682, 0, 0.762]], "relaxed_in": "r²SCAN", "starting_structure": "a calculated one from the Alexandria database"}, "ground_state": {"method": "r²SCAN", "program": "dft", "energy_above_hull_meV_per_atom": 72, "magnetic_order": "none"}, "notes_on_the_results": {"notes": ["The plasma frequency is 3.67 eV along b, 1.92 at 5° from [101] and 1.45 at 21° from [10−1], with a root mean square of 2.53. On their own k-mesh, these sums have 0.58 states per eV and atom at the Fermi level.", "The resistivity times λ is 15.5 × 10⁻¹⁶ Ω m² along b, 49.7 at 19° from the normal to the ab plane and 83.0 at 19° from a, with a harmonic mean of 31.0."]}, "run_times": {"this_property": ["r²SCAN single point with band energies, 10 runs (14 atoms, 108 k-points): from 19 s (bands at 60 k-points) to 1.9 min (bands at 1,366 k-points) on 16 vCPUs (AMD EPYC), summing to 9.9 min.", "BoltzTraP2, band interpolation and Boltzmann transport, 5 runs (14 atoms, 10 bands): from 3 s (60 irreducible k-points) to 49 s (2,731 irreducible k-points) on 4 vCPUs (AMD EPYC), summing to 66 s.", "Together these used 2.7 vCPU-hours."]}}